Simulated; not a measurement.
{"formula": "Ba2V2Te2O11", "space_group": "P2_1/m", "property": "the gap and the moments in a hybrid functional", "method": {"name": "a hybrid functional, starting from the crystal as relaxed in r²SCAN", "program": "dft", "settings": {"hybrid": "r2SCANh"}, "run_in": "r²SCANh", "as_run": ["The DFT code calculated the crystal as relaxed in r²SCAN, with no atom moved, in r²SCANh, which has 10% exact exchange at every range, with the rest of exchange and correlation from r²SCAN."], "in_general": "Bands and any moments are made self-consistent in the hybrid from the ground state's magnetic order, with atoms held and without spin–orbit coupling. The less a crystal screens, the more exact exchange it needs. In our tests against 125 nonmagnetic solids' measured gaps, HSE06 was mostly nearer where PBE0 gave under 5 eV, which averaged 0.5 too wide. PBE0 was nearer above. Beyond 6.5 eV both fell short. The DFT code gives the levels and the moments, and our own scripts find the band edges among them."}, "notes": ["The DFT code calculated the crystal as relaxed in r²SCAN, with no atom moved, in r²SCANh, which has 10% exact exchange at every range, with the rest of exchange and correlation from r²SCAN."], "structure": {"cell": {"a": 7.525, "b": 7.684, "c": 9.629, "beta": 93.81}, "sites": [["Ba", "2e", 0.1313, 0.25, 0.3556], ["Ba", "2e", 0.8662, 0.25, 0.9275], ["V", "2e", 0.3887, 0.25, 0.0754], ["V", "2e", 0.6854, 0.25, 0.5131], ["Te", "4f", 0.289, 0.0359, 0.7382], ["O", "2e", 0.1959, 0.25, 0.6464], ["O", "2e", 0.3385, 0.25, 0.8896], ["O", "2e", 0.4846, 0.25, 0.4346], ["O", "2e", 0.6145, 0.25, 0.1175], ["O", "2e", 0.6787, 0.25, 0.6832], ["O", "4f", 0.082, 0.5195, 0.8195], ["O", "4f", 0.1949, 0.5676, 0.5507], ["O", "4f", 0.2957, 0.0751, 0.1422]], "relaxed_in": "r²SCAN", "starting_structure": "a measured one from the Crystallography Open Database"}, "values": {"band_gap_by_r²SCANh_in_eV": 4.34}, "notes_on_the_results": {"notes": ["Band gap (r²SCANh): 4.34 eV, indirect, from the zone-boundary point k = (0.5, 0, 0) to the zone-boundary point k = (0.5, 0, −0.5). The least direct gap is 4.37 eV, at the zone-boundary point k = (0.5, 0, −0.5). r²SCAN's own gap is 3.55 eV, and its least direct gap is 3.57 eV. Here k is in the reciprocal axes of the conventional cell."]}, "run_times": {"this_calculation": ["r²SCANh single point with band energies (34 atoms, 12 k-points, bands at 6 k-points): 31 s on 16 vCPUs (AMD EPYC)."]}}